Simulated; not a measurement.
{"material": "bilayer Ta₂Te", "family": "van der Waals bilayers", "design": {"layer": "Ta2Te"}, "joint": "bilayer Ta₂Te", "method": "Two layers in vacuum, at 0 K, with their atoms and lattice relaxed in r²SCAN+rVV10 (PAW, 500 eV, and 700 eV for the lattice). They are also pressed up to 1.2 Å closer and relaxed again, and the lower minimum is kept. Stiffnesses are those between the layers' centres of mass, with each plane of atoms free to move as a whole, and that for shear is the mean of two directions. The parted layers keep the joint's lattice. Where a crystal has two unlike gaps that alternate, only one is calculated. Band gaps are found on a k-mesh, where any spin–orbit shift is r²SCAN's, and any shift to HSE06 is interpolated from a mesh that may be coarser. Energies and forces have no spin–orbit coupling or dipole correction. No other stacking, magnetic order or charge-density wave is sought.", "check_against_measurements": {"summary": "Against the shear modes of few-layer graphene, hBN and 18 stacks of chalcogenides, measured by Raman scattering or pump and probe, the mean shear stiffness was 38% off in a change between two of them, and it met the check's bar only without Bi₂Te₃ (Zhao et al., 2014), which had been set aside beforehand. It was too low in every case, and by 26 to 62% in the tellurides, among them MnBi₂Te₄ (Bartram et al., 2022), the only magnet or ternary, and one crystal's softer direction was threefold off (Froehlicher et al., 2017). Against breathing modes the normal stiffness was too low in 17 of 20 crystals, and most of its error is from Bi₂Te₃ and MnBi₂Te₄, whose measurements others contradict. The gap was 0.15 Å wider on average than 26 bulk crystals' (Crystallography Open Database), or 0.08 Å without the four whose outermost atoms are pnictogens. The work of separation missed its bar, and at 0.19 J/m² off in a change did no better than predicting none.", "properties": {"shear stiffness": {"bar": "met", "least_change_taken_as_resolved": "40%"}, "normal stiffness": {"bar": "missed, with an error in a change of 76% on all 20 crystals, against a bar of 28%, and 104% for predicting no change", "least_change_taken_as_resolved": "80%"}, "gap between the layers": {"bar": "missed, with an error in a change of 0.33 Å, against a bar of 0.15, and 0.64 for predicting no change", "least_change_taken_as_resolved": "0.35 Å"}}, "failed": {"work of separation": "an error in a change of 0.19 J/m², against a bar of 0.10 and 0.19 for predicting no change"}}, "start": "The layers began as they lie in a library's structure of the crystal, which a learned potential had relaxed. The library doesn't list that structure as measured. Their gap began at 3.09 Å. Once relaxed, they were pressed 1.2 Å closer and relaxed again, which led to the same energy, within 0.002 J/m².", "spins": "The calculation has no spin polarisation.", "k_mesh": [16, 16], "values": {"normal_stiffness_GPa_per_nm": 64.7, "breathing_mode_per_cm": 16.3, "breathing_mode_share_of_rigid_motion": 1.0, "shear_stiffness_GPa_per_nm": 10.3, "shear_modes_per_cm": [6.5, 6.5], "gap_between_outermost_nuclei_angstrom": 3.247, "nearest_atoms": "Te–Te", "nearest_distance_angstrom": 4.06, "work_of_separation_J_per_m2": 0.526, "rigid_pull_angstrom_and_J_per_m2": [[-0.3595, 0.0691], [-0.1795, 0.0149], [0.0005, 0.0], [0.1805, 0.0112], [0.3605, 0.0385], [0.5405, 0.0747], [0.7205, 0.1149], [0.9005, 0.1556], [1.0805, 0.195]], "one_layer_as_it_lies_in_the_joint": {"method": "r²SCAN+rVV10 without spin–orbit coupling", "band_gap_eV": 0}, "bilayer": {"method": "r²SCAN+rVV10 without spin–orbit coupling", "band_gap_eV": 0}}, "structure_before_relaxing": {"lattice_angstrom": [[3.4785, 0.0, 0.0], [0.0, 3.4785, 0.0], [0.0, 0.0, 34.56]], "symbols": ["Ta", "Ta", "Te", "Ta", "Ta", "Te", "Ta", "Ta", "Te", "Ta", "Ta", "Te"], "positions_angstrom": [[1.739, 0.0, 9.604], [0.0, 1.739, 11.129], [0.0, 1.739, 8.054], [1.739, 0.0, 12.661], [0.0, 1.739, 14.185], [1.739, 0.0, 15.735], [1.739, 0.0, 20.375], [0.0, 1.739, 21.899], [0.0, 1.739, 18.825], [1.739, 0.0, 23.431], [0.0, 1.739, 24.956], [1.739, 0.0, 26.506]], "layer": [0, 0, 0, 0, 0, 0, 1, 1, 1, 1, 1, 1]}, "structure": {"lattice_angstrom": [[3.4502, 0.0, 0.0], [0.0, 3.4502, 0.0], [0.0, 0.0, 34.56]], "symbols": ["Ta", "Ta", "Te", "Ta", "Ta", "Te", "Ta", "Ta", "Te", "Ta", "Ta", "Te"], "positions_angstrom": [[1.725, 0.0, 9.543], [0.0, 1.725, 11.068], [0.0, 1.725, 8.025], [1.725, 0.0, 12.599], [0.0, 1.725, 14.126], [1.725, 0.0, 15.656], [1.725, 0.0, 20.434], [0.0, 1.725, 21.96], [0.0, 1.725, 18.903], [1.725, 0.0, 23.491], [0.0, 1.725, 25.017], [1.725, 0.0, 26.535]], "layer": [0, 0, 0, 0, 0, 0, 1, 1, 1, 1, 1, 1]}, "run_times": ["r²SCAN+rVV10 relaxation of the lattice in the DFT code, 2 runs (12 atoms): 111 to 117 s each on 16 vCPUs (AMD EPYC, Intel Xeon).", "r²SCAN+rVV10 relaxation (12 atoms): 16 s on 16 vCPUs (Intel Xeon).", "r²SCAN+rVV10 relaxation, 2 runs (6 atoms): 94 to 97 s each on 4 vCPUs (AMD EPYC).", "r²SCAN+rVV10 single points, 7 runs (12 atoms): 31 to 299 s each on 16 vCPUs (AMD EPYC).", "r²SCAN+rVV10 band edges, 2 runs (6 to 12 atoms): 11 to 15 s each on 16 vCPUs (AMD EPYC, Intel Xeon)."]}